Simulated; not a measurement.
{"formula": "CoRuGa2", "space_group": "P4/mmm", "property": "optical response and colour of a metal", "method": {"name": "r²SCAN", "program": "dft", "known_error": "In our tests on 21 metals, its reflectance near 633 nm missed the measured one by 4 percentage points in the median, but by 19 to 28 in copper, TiN and AuAl₂, and in an earlier test by 38 in VN."}, "notes": ["The spectrum is that of independent particles, without local fields or spin–orbit coupling. The free electrons' damping isn't calculated, but taken as 0.1 eV. The transitions between bands are smeared by 0.1 eV, and their lifetimes, which would smooth peaks and dips, are left out.", "A reflectance is a flat surface's at normal incidence, and the colour is that of its mirror reflection in daylight. They and ε are means over polarisations. The film is free-standing and has that mean ε, and the sunlight is AM1.5G. The sphere is far smaller than the wavelength, and a value for a range is a mean over photon energy.", "These are the figures of the magnetic order that is given, and can change much with that order. The plasma energy and colour can be far off if the moments are false.", "The lowest plasmon is taken as the first energy at which ε₁ rises through zero with an ε₂ under 2, or under 5 if that zero is sharp. The strongest peak of energy loss can lie far higher. Over 8 eV ε₁ often grazes zero, so the plasmon can be many eV wide, and another zero could have counted. Its energy hasn't been tested against measurement.", "The remaining notes are on the crystal's structure and ground state.", "r²SCAN puts the magnetic metals Cr, Fe and Co too low in energy beside many of their compounds, so one that has been made can seem unstable, most of all where that element is among its competing phases.", "r²SCAN can give a metal moments that are too large, or that the real one lacks, and can choose the wrong order."], "structure": {"cell": {"a": 4.114, "c": 3.007}, "sites": [["Co", "1a", 0, 0, 0], ["Ru", "1c", 0.5, 0.5, 0], ["Ga", "2e", 0, 0.5, 0.5]], "relaxed_in": "r²SCAN", "starting_structure": "a calculated one from the Open Quantum Materials Database"}, "values": {"unscreened_plasma_energy_of_free_electrons_eV": 4.61, "polarisation_of_plasmon_and_onset": "along c", "lowest_plasmon_eV": 20.01, "interband_onset_eV": null, "reflectance_percent": {"450 nm": 47, "550 nm": 52, "633 nm": 55, "650 nm": 55}, "permittivity_at_633_nm": {"ε1": -1.2, "ε2": 20}, "interband_ε2": {"0.5 eV": 54, "0.75 eV": 34, "1 eV": 22, "1.25 eV": 21, "1.5 eV": 21, "2 eV": 19, "3 eV": 9.9, "5 eV": 5.7}, "plasmonic_quality_−ε1/ε2_at_633_nm": 0.06, "colour_CIELAB": {"L*": 77, "a*": 1, "b*": 5, "C*": 6}, "sunlight_absorbed_by_an_opaque_piece_percent": 44, "daylight_through_a_10_nm_film_percent": 27, "width_of_hyperbolic_range_eV": null, "absorption_of_a_small_sphere_in_water_um2_per_um3": {"400 to 700 nm": 19, "700 to 1350 nm": 6.2}, "mean_interband_ε2_from_800_to_2500_nm": 29}, "ground_state": {"method": "r²SCAN", "program": "dft", "energy_above_hull_meV_per_atom": 57, "magnetic_order": "antiferromagnetic"}, "notes_on_the_results": {"notes": ["The free electrons' plasma energy is 4.61 eV (4.5 across c and 4.8 along c). The plasmon is given for light polarised along c, where the crystal conducts best. That polarisation's ε₁ first rises through zero at 1.46 eV, but with an ε₂ of 16 that is too damped to count as a plasmon. The lowest zero that is sharp, or has little loss, is the plasmon at 20.01 eV.", "Up to 8 eV, the mean ε₂ of the transitions between bands has local peaks of 53 at 0.5 eV and 15 at 7.0 eV. For light polarised along c, the ε₂ of the transitions between bands is already over 1 at 0.3 eV, the lowest energy that is looked at, so no onset is given. A clear window, in which it stays under 1 just above the plasmon, is looked for only where the plasmon lies under 5 eV.", "At 633 nm, by axis, ε is −2.0 + 21i across c and 0.32 + 19i along c. Depending on the polarisation, the reflectance runs from 52 to 59%, a contrast of 6 points by the unrounded values.", "Between 0.5 and 5 eV, a small sphere of it in water absorbs with its most prominent peak at 4.61 eV, where its cross-section for each volume is 40 μm² per μm³ and ε is 2.2 + 6.1i for the polarisation that absorbs most. The sphere's plasmon needs ε₁ near −3.5 and a small ε₂.", "From 1.63 eV to 2.28 eV, ε₁ is negative for one polarisation and positive for another, and that is the widest of several such stretches. But to count as hyperbolic it has to be larger in size than ε₂ in both, and no such range is 0.05 eV wide. Within that stretch it comes nearest at 1.76 eV, where ε is −1.0 + 23i across c and 2.2 + 21i along c.", "The order of its spins splits polarisations that the structure makes alike, so its contrast between polarisations and any hyperbolic range may owe something to that order, and aren't given as values."]}, "run_times": {"this_property": ["r²SCAN single point with independent-particle optics (8 atoms, 864 k-points, 432-point k-mesh for the optics, 114 bands, k·p interpolation between the k-points, spin-polarised): 70 s on 16 vCPUs (AMD EPYC)."]}}